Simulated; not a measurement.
{"formula": "VI2", "space_group": "R-3m", "property": "altermagnetism and spin splitting", "method": {"name": "r²SCAN+U+rVV10 (U = 1 eV on V)", "program": "dft", "known_error": "Its classing of a given order agreed with a second analysis for all 137 antiferromagnets in our tests, so it is as sure as the calculated order and structure."}, "notes": ["These values belong to the calculated collinear order, which may well not be the real one, and another order would have others.", "The values leave out spin–orbit coupling.", "The remaining notes are on the crystal's structure and ground state.", "In our tests on five chlorides and bromides, the gap in r²SCAN with a U was up to 1.5 eV too narrow.", "r²SCAN+U+rVV10 can choose the wrong magnetic order, or give one to a crystal that really has none."], "caution": "The crystal's structure or ground state is in some doubt; see the notes after the results.", "structure": {"cell": {"a": 4.083, "c": 40.653}, "sites": [["V", "3a", 0, 0, 0], ["V", "3b", 0, 0, 0.5], ["I", "6c", 0, 0, 0.1268], ["I", "6c", 0, 0, 0.2934]], "relaxed_in": "r²SCAN+U+rVV10 (U = 1 eV on V)", "starting_structure": "a calculated one from the Open Quantum Materials Database"}, "values": {"is_altermagnet": false, "largest_spin_moment_within_a_sphere_μB": 2.69}, "ground_state": {"method": "r²SCAN+U+rVV10", "program": "dft", "energy_above_hull_meV_per_atom": 0, "magnetic_order": "antiferromagnetic", "kind_of_order_is_decided_in_this_method": false}, "notes_on_the_results": {"notes": ["In the calculated order, spins are opposed in 1/3 of the V1–V1 pairs at 4.08 Å and in 1/3 of the V2–V2 pairs at 4.08 Å. An element's sites are numbered as they come in the structure. The real crystal's pattern can be another.", "It isn't an altermagnet, since a translation takes one spin's atoms to the other's, which makes the two spins' bands the same at every k-point. None of the orders that were searched is one.", "The remaining notes are on the crystal's structure and ground state.", "In its magnetic order, a distortion strains the crystal by up to 0.4% and shifts atoms by up to 0.02 Å, which is averaged out in the structure that is given."]}}